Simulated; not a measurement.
{"formula": "YSnBi", "space_group": "Cmcm", "property": "relaxed structure and formation energy", "method": {"name": "r²SCAN+rVV10", "program": "our DFT code", "known_error": "On compounds with a large volume per atom in our tests, it missed measured formation enthalpies by 0.06 eV per atom and volumes by 1.7% on average. Its competing phases and elements may have used one too. Put on one zero, their energies agreed within 0.13 meV per atom in nine of ten, but about one magnetic run in fifty ended in another state."}, "notes": ["A learned potential took the relaxation's first steps, and DFT finished it. No distortion of lower symmetry was looked for, except any that an order of spins or orbitals brings, so the crystal may be unstable against one.", "The values with spin–orbit coupling rest on a further run, with no atom moved. All the others leave it out. In our tests on six compounds, our DFT code and VASP differed by 0.01 eV per atom on average in the coupling's effect on the formation energy.", "The hull is built from a list of measured and predicted phases of these elements, in the same method. Most of those were relaxed by a learned potential and then loosely by DFT, which in a few left the potential's cell as it was.", "In our tests the cohesive energies of 22 transition metals missed by 0.4 eV per atom on average, and a compound carries its elements' errors in proportion.", "Without spin–orbit coupling, which lowers free atoms of Tl, Pb, Bi and Po, the cohesive energy is too high.", "The states at the Fermi level are averaged over about 0.1 eV.", "The formation energy is relative to hcp Y (ferromagnetic in r²SCAN+rVV10, unlike the real metal; the moments lower that metal by about 40 meV per Y atom), grey Sn and rhombohedral Bi.", "Our list of phases has no other structure of this formula, so none was compared."], "structure": {"cell": {"a": 4.528, "b": 16.796, "c": 4.39}, "sites": [["Y", "4c", 0, 0.1006, 0.25], ["Sn", "4c", 0, 0.4419, 0.25], ["Bi", "4c", 0, 0.7486, 0.25]], "relaxed_in": "r²SCAN+rVV10", "before_relaxation": {"source": "a calculated one from the Alexandria database", "space_group": "Cmcm", "cell": {"a": 4.577, "b": 16.612, "c": 4.48}, "sites": [["Y", "4c", 0, 0.0976, 0.25], ["Sn", "4c", 0, 0.4391, 0.25], ["Bi", "4c", 0, 0.7496, 0.25]]}}, "values": {"formation_energy_eV_per_atom": -0.699, "energy_above_hull_meV_per_atom": 62, "cohesive_energy_eV_per_atom": 4.15, "band_gap_eV": 0.0, "states_at_fermi_level_per_eV_per_atom": 0.33, "unenhanced_sommerfeld_coefficient_mJ_per_K2_per_mol_of_atoms": 0.78, "density_g_per_cm3": 8.29, "volume_Å3_per_atom": 27.83, "magnetic_order": "none", "formation_energy_with_spin_orbit_eV_per_atom": -0.687, "band_gap_with_spin_orbit_eV": 0.0, "states_at_fermi_level_with_spin_orbit_per_eV_per_atom": 0.34, "dimensions_of_bonding": 3, "is_polar": false, "nearest_neighbours_Å": {"Sn–Sn": 2.94, "Bi–Bi": 3.15, "Y–Sn": 3.23}, "neighbours": {"Y": "6 Sn (4 at 3.23 and 2 at 3.50 Å) and 4 Bi (2 at 3.35 and 2 at 3.36 Å)", "Sn": "2 Sn at 2.94 Å (97° apart) and 6 Y (4 at 3.23 and 2 at 3.50 Å)", "Bi": "4 Bi at 3.15 Å and 4 Y (2 at 3.35 and 2 at 3.36 Å)"}, "shortest_distances_of_other_pairs_Å": {"Sn–Bi": 3.88}, "lowest_mixture_of_other_formulas": [{"formula": "YBi", "space_group": "Fm-3m", "share_of_atoms": 0.667, "formation_energy_eV_per_atom": -1.141, "structure_is_from": "the Materials Project"}, {"formula": "Sn", "share_of_atoms": 0.333}], "energy_above_that_mixture_meV_per_atom": 62}, "notes_on_the_results": {"notes": ["The relaxed crystal is itself among the listed phases, one from Alexandria.", "No lower state came from starting with parallel spins."]}, "run_times": {"relaxation_and_ground_state": ["The learned potential PET-MAD, first guess at the structure, which DFT may not use (6 atoms): 16 s on 4 vCPUs (Intel Xeon).", "Our DFT code, r²SCAN+rVV10 single point, 5 runs (6 atoms): from 10 s (224 k-points, light settings) to 21 s (512 k-points) on 4 vCPUs (AMD EPYC), summing to 73 s.", "Our DFT code, r²SCAN+rVV10 relaxation, 2 runs (6 atoms): 12 s (280 k-points, 6 steps) and 17 s (512 k-points, 5 steps) on 16 vCPUs (AMD EPYC).", "Our DFT code, r²SCAN+rVV10 single point with band energies (6 atoms, 280 k-points, bands at 238 k-points): 10 s on 16 vCPUs (AMD EPYC).", "Our DFT code, r²SCAN+rVV10 single point with density of states (6 atoms, 140 k-points, 1,120-point k-mesh for the density of states): 10 s on 16 vCPUs (AMD EPYC).", "Our DFT code, r²SCAN+rVV10+SOC single point with density of states (6 atoms, 140 k-points, 1,120-point k-mesh for the density of states): 21 s on 16 vCPUs (AMD EPYC).", "Together these used 25 vCPU-minutes."]}}